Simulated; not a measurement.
{"formula": "PdGe", "space_group": "Pnma", "property": "dilute substitutional solute", "of": {"solute": "As"}, "method": {"name": "r²SCAN supercell, relaxed in a fixed cell and corrected for its strain", "program": "dft", "known_error": "In pure non-magnetic metals, plain r²SCAN missed 22 measured heats of solution by 0.13 eV on average and up to 0.5, 32 changes of volume by 0.6 Å³ and up to 3.8, with transition metals' the worst, and 18 bindings with a vacancy by 0.07 eV and up to 0.2, and all three heats at saturation were 0.3 to 0.7 eV too high; no compound was checked."}, "notes": ["One atom of As took the place of one of Ge or Pd in a supercell of 64 atoms that repeats every 11.1 Å, and the atoms were relaxed in the fixed cell. Each of two unlike sites was calculated."], "structure": {"cell": {"a": 5.764, "b": 3.572, "c": 6.27}, "sites": [["Pd", "4c", 0.0032, 0.25, 0.191], ["Ge", "4c", 0.1853, 0.25, 0.5786]], "relaxed_in": "r²SCAN", "starting_structure": "a measured one from the Crystallography Open Database"}, "values": {"replaces": "Ge", "heat_of_solution_from_its_element_eV": 0.17, "chemical_potential_of_the_replaced_atom_for_that_heat_from_its_element_eV": -0.11, "heat_of_solution_at_saturation_eV": 0.33, "change_of_volume_Å3_per_solute_atom": 1.5}, "ground_state": {"method": "r²SCAN", "program": "dft", "energy_above_hull_meV_per_atom": 0, "magnetic_order": "none"}, "notes_on_the_results": {"notes": ["Its heat of solution on Ge is 0.17 eV, counted from black As (space group Cmce, not its usual form). That is for the growth of the host that favours the solute most, with a chemical potential, counted from the element at 0 K, of −0.11 eV for Ge, in equilibrium with solid Pd₂Ge from the Materials Project. The heat would be 1.75 eV on Pd, in the growth that favours each. So those differences needn't be site preferences. The As prefers the site of Ge to that of Pd by 1.68 eV where the host is grown poorest in Ge, and the site of Ge to that of Pd by 1.47 eV where it is poorest in Pd. At saturation the heat on Ge is 0.33 eV, with chemical potentials, counted from the elements at 0 K, of −0.15 eV for As and −0.11 eV for Ge, in equilibrium with solid Pd₂Ge from the Materials Project and solid PdAs₂ from the Materials Project. The higher the heat at saturation, the less dissolves.", "With the As on Ge, relaxing moves the nearest atoms: 6 Pd by 0.01 Å outwards on average; 2 Ge by 0.03 Å outwards. The As stays on the site, and as nearest neighbours has 6 Pd at 2.50 to 2.64 Å and 2 Ge at 2.98 Å. By the cell's stress and the host's bulk modulus, each atom of As would swell the crystal by 1.5 Å³, or 9% of a mean atom's volume. This state has no moments, and no run started with one on the solute.", "On Pd the As would change the volume by +10.3 Å³, and has 6 Ge at 2.48 to 2.90 Å and 4 Pd at 2.76 to 3.39 Å.", "No site between the atoms was calculated. Each cell was relaxed again after the As had been pushed 0.3 Å off its place, so that no symmetry could hold it. That gained no more than 0.02 eV. A lower form may still have been missed. Zero-point motion and the entropy of vibrations are left out."]}, "run_times": {"this_property": ["Choice of a supercell: 2 s on 16 vCPUs (Intel Xeon).", "r²SCAN single point (8 atoms, 1,152 k-points): 13 s on 16 vCPUs (AMD EPYC).", "r²SCAN single point, 6 runs: from 9 s (8 atoms, 1,152 k-points) to 4.0 min (64 atoms, 144 k-points) on 16 vCPUs (AMD EPYC), summing to 10 min.", "r²SCAN relaxation in a fixed cell, 6 runs (64 atoms, 16 k-points): from 49 s (4 steps) to 1.9 min (6 steps) on 16 vCPUs (AMD EPYC), summing to 7.3 min.", "Together these used 4.8 vCPU-hours.", "Its runs, timed or not, include those on the perfect crystal, but not any shared ones behind its elements' energies and its competing phases."]}}